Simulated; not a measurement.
{"formula": "C2H4LiO5P", "space_group": "P2_1/c", "property": "band gap under pressure", "method": {"name": "r²SCAN+rVV10, from cells of slightly less and more volume with the shape and atoms relaxed, at 0 K", "program": "dft", "known_error": "In our tests of r²SCAN on nine mostly stiff crystals without moments, the gap's dE/d ln V was on average 1.0 eV from the measured one and its dE/dP 7 meV per GPa, though a soft crystal's error per GPa can be many times that."}, "notes": ["The remaining notes are on the crystal's structure and ground state.", "The gap in r²SCAN+rVV10 is typically 20 to 30% too narrow, by our tests."], "caution": "Some of these results are doubtful; see the notes after them.", "structure": {"cell": {"a": 6.393, "b": 10.513, "c": 7.283, "beta": 94.64}, "sites": [["Li", "4e", 0.0995, 0.1774, 0.4302], ["H", "4e", 0.0904, 0.0968, 0.0838], ["H", "4e", 0.2788, 0.5516, 0.1042], ["H", "4e", 0.3887, 0.7362, 0.6534], ["H", "4e", 0.4063, 0.5925, 0.5286], ["C", "4e", 0.3898, 0.633, 0.6649], ["C", "4e", 0.4347, 0.094, 0.699], ["P", "4e", 0.1369, 0.5848, 0.7383], ["O", "4e", 0.0318, 0.1473, 0.8883], ["O", "4e", 0.1229, 0.0654, 0.2152], ["O", "4e", 0.1305, 0.6124, 0.9406], ["O", "4e", 0.3538, 0.167, 0.5834], ["O", "4e", 0.3822, 0.5269, 0.2106]], "relaxed_in": "r²SCAN+rVV10", "starting_structure": "a measured one from the Crystallography Open Database"}, "values": {"gap_slope_with_pressure_meV_per_GPa": -41.5, "gap_slope_with_log_volume_eV": 1.13, "least_direct_gap_slope_with_log_volume_eV": 0.9, "hydrostatic_bulk_modulus_GPa": 27.2}, "ground_state": {"method": "r²SCAN+rVV10", "program": "dft", "energy_above_hull_meV_per_atom": 110, "band_gap_eV": 5.69, "magnetic_order": "none"}, "notes_on_the_results": {"notes": ["With 2% less and more volume (steps of 0.02 in ln V), and the shape and atoms relaxed, the pressure changes by +0.58 and −0.51 GPa, which is a bulk modulus of 27.2 GPa. Each 1% of volume changes a by 0.38%, b by 0.30% and c by 0.38%, and the angles too.", "The r²SCAN+rVV10 gap changes by −23 meV when squeezed and by +22 meV when stretched, so dE/d ln V is 1.13 eV and dE/dP is −41.5 meV per GPa.", "The least direct gap changes by −19 meV when squeezed and by +17 meV when stretched, so its dE/d ln V is 0.90 eV and its dE/dP is −33.1 meV per GPa.", "A slope of under 1 eV in the volume is within the method's error, so even its sign is unsure."]}, "run_times": {"this_property": ["r²SCAN+rVV10 relaxation in a fixed cell, 9 runs (52 atoms, 84 k-points): from 27 s (4 steps) to 70 s (9 steps) on 16 vCPUs (AMD EPYC), summing to 6.8 min.", "r²SCAN+rVV10 single point with band energies, 3 runs (52 atoms, 24 k-points, bands at 31 k-points): 13 to 15 s each on 16 vCPUs (AMD EPYC), summing to 42 s.", "Together these used 2.0 vCPU-hours."]}}